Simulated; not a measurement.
{"property": "core-level binding energies and their shifts (XPS)", "surface": "amorphous SiO₂ with 4.1 OH per nm²", "species": "EtCOOH (propionic acid), adsorbed whole. No atom of it is within bonding distance of the surface. It donates 1 hydrogen bond and accepts 1 hydrogen bond.", "structure_from": "r²SCAN+rVV10 in our DFT code relaxed it, after a search with a learned potential. It's the lowest structure found in which the adsorbate stays whole, and its reactions, which may lead lower, weren't searched for. In that functional it lies at -1.18 eV from the clean slab and the free adsorbate.", "series": ["Core levels after adsorption of the carboxylic acids, RCOOH, on amorphous SiO₂ with 4.1 OH per nm², changing the group R", "Core levels after adsorption of ethyl compounds, EtX, on amorphous SiO₂ with 4.1 OH per nm², changing the head group X", "Core levels after adsorption of EtCOOH on hydroxylated amorphous oxides, changing the oxide", "Core levels after adsorption of EtCOOH on hydroxylated SiO₂, changing its form and face", "Core levels after adsorption of EtCOOH on the metals, nitrides and oxides that meet in selective deposition, changing the surface", "Core levels after adsorption of EtCOOH on amorphous SiO₂, changing how the surface is ended"], "slab": "The slab was cut from a glass that the learned potential PET-MAD-S 1.6 quenched from the melt, and that r²SCAN+rVV10 relaxed to zero stress. Its lower part is held, and the cut bonds there are capped with H or OH. That potential chose which silanols to condense, and annealed the top, and r²SCAN+rVV10 then chose among several forms. Here its cell has 62 O, 29 Si, 18 H and 3 C in all, on 1.45 nm², which makes 0.69 of the added species per nm². This is one patch of 1.5 nm² of one glass, whose sites differ from each other and from other patches'. It has strained small rings, and hollows about 5 Å deep. The clean face is metastable, as a rearranged form of a slab of 101 atoms lies about 1.6 eV lower in r²SCAN+rVV10.", "definition": "A binding energy is the energy that takes one electron out of that atom's core shell, with the other electrons relaxed and the nuclei held, as in the main line of an X-ray photoelectron spectrum (XPS). It counts from the clean face's vacuum level, with the substrate's own lines held where they are on the clean face, as spectra are aligned in practice. A measured spectrum counts from the sample's Fermi level, and so lies several eV lower, so it's the distances between the lines here, the substrate's included, that compare with one. A shift is this line less the other, so that a positive one is a higher binding energy. Its initial-state part is the change in the depth of the shell's Kohn–Sham level without a hole, and its final-state part is the rest, which is negative where the hole is better screened. Satellites, multiplets and vibrations are left out.", "method": "Plane-wave PAW DFT in VASP 6.6.1, in r²SCAN, HSE06 and PBEsol, all on that one structure, with a cutoff of 450 eV, real-space projectors, Gaussian smearing of 0.05 eV, the Γ point, and the Coulomb kernel cut off across the vacuum. The PAW files are O, Si_GW, H and C. Each energy is the difference of two self-consistent total energies, with and without the hole (ΔSCF). The hole is spherical and has no spin, and the rest of the core is frozen. The runs have no spin. The electron leaves the slab. Our own classical correction turns the thin slab, with a hole in every cell, into a thick solid with one hole. It treats the hole as a charge in a layered dielectric (after Komsa and Pasquarello, Phys. Rev. Lett. 110, 095505, 2013), whose permittivity is the slab's own answer to a field in r²SCAN. With a hole the bands' fillings are held, with few or no empty bands, so VASP's warnings of too few bands and of their order are expected. The energy is minimised until a step gains under 3 meV, or for at most 16 steps (twice, if those still gain over 30), in PBEsol from the ground state's orbitals, and then in each other functional from the last one's. That aims at the state which grows out of the ground state, though where the hole pulls an empty level down, electrons can drift into it. Charges are Bader's, from critic2, and count the hole's own. They're only a rough guide to a shift, since a hole makes its atom's basin swell, and the border between two atoms of one element moves easily. So a species' gain of Bader electrons overstates what the hole draws from the slab, most of all where its atom is bonded to the surface. A bond here is a distance within about 0.4 Å of the sum of two covalent radii.", "scale": "The calculation gives only differences, so each functional is made to match one measured line of each element, which no shift depends on: O 1s at 539.9 eV in H2O gas (as given by Ozaki et al., 2016); C 1s at 290.84 eV in CH4 gas (as given by Wang and Chong, 2025); Si 2p3/2 at 107.1 eV in SiH4 gas (our estimate from the 107.3 eV that Ozaki et al., 2016 give for Si 2p, which we take for the doublet's centre).", "known_errors": "Our lab check was on OH, water and small molecules on oxides, half of them on TiO₂. r²SCAN missed 14 measured shifts between two lines of one element in one sample by 0.30 eV on average, or 11% of their mean size (HSE06 by 0.31 eV and PBEsol by 0.29 eV), and by 1.1 at most, and had the right sign in 14 of the 14 of 0.2 eV or more. It missed 4 distances between lines of unlike elements by 0.34 eV on average, or 0.16% (HSE06 by 0.26 eV and PBEsol by 0.53 eV), and by 0.5 at most. That met our own marks. It had no case like this one, with such a species on this sort of substrate, so these values' errors may be larger. On the molecules by which we chose the PAW files, r²SCAN's shifts differed on average from those of all-electron PySCF, whose whole core relaxes, by 0.03 eV for O (2%; 8 molecules; 0.05 eV in the final-state part alone), 0.05 eV for C (1%; 10 molecules; 0.03 eV in the final-state part alone) and 0.18 eV for Si (7%; 6 molecules; 0.11 eV in the final-state part alone). In tests on a few insulators and semiconductors, a line moved by 0.03 eV on average and 0.16 at most with the holes twice as far apart, at the same coverage (21 holes, in PBEsol); by 0.03 eV on average and 0.10 at most with a thicker slab (9 holes, in PBEsol); by 0.01 eV on average and 0.08 at most with a finer k-mesh (15 holes, in PBEsol); by 0.03 eV on average and 0.13 at most with a cutoff of 600 eV and exact projectors (9 holes, in r²SCAN). Between our thin slabs of one compound, the distance of the substrate's own lines from each other varies by up to about 0.4 eV (0.7 in SrTiO₃). No shift of a surface species from a free molecule was checked against measurements, and such a one also has the error of the face's vacuum level. The lines are for this coverage, and include the field of the species in the other cells. In three PBEsol tests outside metals, a quarter of the coverage moved a line by 0.14 to 0.37 eV, or 14 to 27% of the species' change to the vacuum level. A line also depends on its structure: bonds 0.02 Å shorter moved one molecule's Hf 4f by 0.22 eV.", "substrate": {"about": "Its own lines are of a hole on one atom near the clean slab's middle, which is only 5 Å under its outermost atoms, moved by their initial-state shifts to the mean of that element's atoms there.", "binding_energy_eV": {"Si 2p3/2": {"r²SCAN": 108.86, "HSE06": 108.91, "PBEsol": 108.59}, "O 1s": {"r²SCAN": 538.2, "HSE06": 538.17, "PBEsol": 538.16}}, "standard_deviation_of_those_atoms'_levels_in_r²SCAN_eV": {"Si": 0.18, "O": 0.16}, "electronic_permittivity_in_the_slab's_middle_in_r²SCAN": 2.3, "change_of_the_vacuum_level_from_the_clean_face's_in_r²SCAN_eV": 0.05}, "lines": [{"line": "O 1s", "atom": "O1", "which_is": "O in EtCOOH (which has no bond to the surface), bonded to H and C", "atoms_like_it_with_itself": 1, "bond_lengths_ang": {"H": [0.98], "C": [1.33]}, "hydrogen_bonds": ["donated to O, 1.85 Å from the H"], "height_over_the_clean_face's_outermost_heavy_atom_ang": -0.8, "binding_energy_eV": {"r²SCAN": 539.2, "HSE06": 539.2, "PBEsol": 539.13}, "shifts": [{"from": "the substrate's own line", "eV": {"r²SCAN": 0.99, "HSE06": 1.04, "PBEsol": 0.96}, "initial-state_part_in_r²SCAN_eV": 0.6, "final-state_part_in_r²SCAN_eV": 0.39}, {"from": "free EtCOOH's O bonded to H and C", "eV": {"r²SCAN": -0.81, "HSE06": -0.82, "PBEsol": -0.88}, "initial-state_part_in_r²SCAN_eV": 0.2, "final-state_part_in_r²SCAN_eV": -1.01}], "in_r²SCAN": {"bader_charge_without_and_with_the_hole_e": [-1.26, -0.8], "species'_gain_of_bader_electrons_with_the_hole": 0.09, "correction_for_the_hole's_images_already_included_eV": 2.25}}, {"line": "C 1s", "atom": "C2", "which_is": "C in EtCOOH (which has no bond to the surface), bonded to 2 O and C", "atoms_like_it_with_itself": 1, "bond_lengths_ang": {"O": [1.22, 1.33], "C": [1.5]}, "height_over_the_clean_face's_outermost_heavy_atom_ang": -0.8, "binding_energy_eV": {"r²SCAN": 294.57, "HSE06": 294.81, "PBEsol": 294.39}, "shifts": [{"from": "free EtCOOH's C bonded to 2 O and C", "eV": {"r²SCAN": -0.39, "HSE06": -0.38, "PBEsol": -0.48}, "initial-state_part_in_r²SCAN_eV": 0.57, "final-state_part_in_r²SCAN_eV": -0.96}], "in_r²SCAN": {"bader_charge_without_and_with_the_hole_e": [1.59, 0.49], "species'_gain_of_bader_electrons_with_the_hole": 0.09, "correction_for_the_hole's_images_already_included_eV": 2.25}}, {"line": "O 1s", "atom": "O3", "which_is": "O in EtCOOH (which has no bond to the surface), bonded to C", "atoms_like_it_with_itself": 1, "bond_lengths_ang": {"C": [1.22]}, "hydrogen_bonds": ["accepted from O, 1.72 Å from the H"], "height_over_the_clean_face's_outermost_heavy_atom_ang": -0.5, "binding_energy_eV": {"r²SCAN": 537.71, "HSE06": 537.68, "PBEsol": 537.71}, "shifts": [{"from": "the substrate's own line", "eV": {"r²SCAN": -0.5, "HSE06": -0.49, "PBEsol": -0.45}, "initial-state_part_in_r²SCAN_eV": -0.57, "final-state_part_in_r²SCAN_eV": 0.07}, {"from": "free EtCOOH's O bonded to C", "eV": {"r²SCAN": -0.35, "HSE06": -0.38, "PBEsol": -0.42}, "initial-state_part_in_r²SCAN_eV": 0.62, "final-state_part_in_r²SCAN_eV": -0.97}], "in_r²SCAN": {"bader_charge_without_and_with_the_hole_e": [-1.25, -0.7], "species'_gain_of_bader_electrons_with_the_hole": 0.09, "correction_for_the_hole's_images_already_included_eV": 2.25}}, {"line": "C 1s", "atom": "C4", "which_is": "C in EtCOOH (which has no bond to the surface), bonded to 2 H and 2 C", "atoms_like_it_with_itself": 1, "bond_lengths_ang": {"H": [1.09, 1.1], "C": [1.5, 1.52]}, "height_over_the_clean_face's_outermost_heavy_atom_ang": -1.1, "binding_energy_eV": {"r²SCAN": 290.57, "HSE06": 290.61, "PBEsol": 290.53}, "shifts": [{"from": "free EtCOOH's C bonded to 2 H and 2 C", "eV": {"r²SCAN": -0.86, "HSE06": -0.86, "PBEsol": -0.92}, "initial-state_part_in_r²SCAN_eV": 0.0, "final-state_part_in_r²SCAN_eV": -0.86}], "in_r²SCAN": {"bader_charge_without_and_with_the_hole_e": [0.05, -1.05], "species'_gain_of_bader_electrons_with_the_hole": 0.07, "correction_for_the_hole's_images_already_included_eV": 2.23}}, {"line": "C 1s", "atom": "C5", "which_is": "C in EtCOOH (which has no bond to the surface), bonded to 3 H and C", "atoms_like_it_with_itself": 1, "bond_lengths_ang": {"H": [1.09, 1.09, 1.09], "C": [1.52]}, "height_over_the_clean_face's_outermost_heavy_atom_ang": -1.0, "binding_energy_eV": {"r²SCAN": 289.97, "HSE06": 289.99, "PBEsol": 289.92}, "shifts": [{"from": "free EtCOOH's C bonded to 3 H and C", "eV": {"r²SCAN": -0.96, "HSE06": -0.97, "PBEsol": -1.03}, "initial-state_part_in_r²SCAN_eV": -0.09, "final-state_part_in_r²SCAN_eV": -0.87}], "in_r²SCAN": {"bader_charge_without_and_with_the_hole_e": [0.05, -1.11], "species'_gain_of_bader_electrons_with_the_hole": 0.06, "correction_for_the_hole's_images_already_included_eV": 2.23}}], "agreement_of_the_functionals": {"shifts_whose_sign_they_agree_on": 7, "shifts_whose_sign_they_disagree_on": 0, "their_mean_span": "0.07 eV, or 10% of the shifts' mean size"}, "clean_face's_top_atoms'_binding_energies_in_r²SCAN_eV": ["O bonded to H and Si, 0.0 Å deep: 537.80", "O bonded to H and Si, 0.4 Å deep: 538.92", "O bonded to 2 Si, 2.8 Å deep: 538.15"], "structure": {"about": "In Å, with z along the outward normal. The atoms with lines are numbered, and the rest of the species and the slab's nearest atoms follow.", "cell_ang": [[12.048, 0.0, 0.0], [-0.184, 12.041, 0.0], [0.0, 0.0, 21.0]], "atoms": ["O1 0.00 0.00 0.00", "C2 0.42 1.26 0.03", "O3 -0.31 2.20 0.30", "C4 1.88 1.37 -0.29", "C5 2.44 2.78 -0.22", "H 3.50 2.77 -0.47", "H 1.93 3.45 -0.92", "H 2.33 3.20 0.78", "H 2.01 0.94 -1.29", "H 2.42 0.69 0.38", "H -0.96 -0.06 0.21", "H -1.90 2.81 0.50", "O -2.59 -0.91 0.39", "H -2.76 -1.38 1.21", "O 0.18 5.29 -1.66", "O -2.70 3.37 0.46", "H -6.28 1.80 0.72", "O 0.16 0.02 -3.16", "O -0.08 2.68 -2.74", "O -7.62 -1.17 -0.41", "O -6.73 0.86 -1.84", "O -6.60 0.88 0.82", "Si -3.55 -1.18 -0.90", "O -3.10 -0.05 -1.96", "Si -0.61 4.22 -2.62", "O -5.42 3.14 0.23", "O -6.72 5.42 0.04", "O 2.34 5.13 -3.78", "O 1.17 -2.32 -2.10", "Si -6.48 -0.03 -0.48", "O -5.89 4.14 -2.20", "Si -5.57 4.51 -0.63", "Si -2.63 4.67 -0.51", "Si -0.49 1.42 -3.71", "O -2.12 4.24 -2.02"]}, "run_times": ["the ground state of a slab in VASP, in PBEsol and then r²SCAN and then HSE06, with its answer to a field (112 atoms): 663 s on 16 vCPUs (AMD EPYC).", "a core hole of a slab in VASP, in PBEsol and then r²SCAN and then HSE06, 5 runs (112 atoms): 403 to 588 s each on 16 vCPUs (AMD EPYC, Intel Xeon)."]}